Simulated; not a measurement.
{"formula": "In2MoO6", "space_group": "P4_2/mnm", "property": "point defect", "of": {"defect": "In on Mo's site"}, "method": {"name": "HSE06 supercell at one k-point, with the atoms held where r²SCAN left them after a search in PBEsol, and corrected for its size", "program": "VASP 6.6.1, with our DFT code for the band gap and the permittivities, and pydefect 0.10.1 for the correction"}, "notes": ["Charges from +1 to −3 were calculated, in a supercell of 72 atoms whose images lie 9.6 Å apart. There, at one mean-value k-point, away from Γ, VASP relaxed 19 defect structures with PBEsol, and then, with r²SCAN, the best at each charge that the defect held. A relaxation stops, often at its first step in the second functional, once it is predicted to gain under 4 meV more in the first or 8 meV in the second, and that gain is counted. One that runs out of steps may have up to 50 meV left. The size correction (after Kumagai and Oba) uses a static permittivity of 38 to 40 by axis.", "This In has no valence electron left to give once the defect's charge is −3, so at −1 the further holes are on the host's atoms. Only the nearest neighbours are listed, so longer bonds may be left out.", "The remaining notes are on the crystal's structure and ground state.", "The gap in r²SCAN is typically 20 to 30% too narrow, by our tests."], "caution": "Some of these results are doubtful; see the notes after them.", "structure": {"cell": {"a": 4.815, "c": 9.549}, "sites": [["In", "4e", 0, 0, 0.3354], ["Mo", "2a", 0, 0, 0], ["O", "4f", 0.2827, 0.2827, 0], ["O", "8j", 0.3118, 0.3118, 0.3505]], "relaxed_in": "r²SCAN", "starting_structure": "a calculated one from the Alexandria database"}, "values": {"host_band_gap_eV": 2.32, "stable_charges": [0, -1, -2, -3], "transition_levels": [{"charges": "0/-1", "above_valence_band_eV": 0.85, "below_conduction_band_eV": 1.46}, {"charges": "-1/-2", "above_valence_band_eV": 1.35, "below_conduction_band_eV": 0.96}, {"charges": "-2/-3", "above_valence_band_eV": 1.36, "below_conduction_band_eV": 0.96}]}, "ground_state": {"method": "r²SCAN", "program": "our DFT code", "energy_above_hull_meV_per_atom": 79, "magnetic_order": "none"}, "notes_on_the_results": {"notes": ["VASP then ran HSE06 on five of the defect's structures and on the perfect cell, with the atoms held. Those are the states that were stable in r²SCAN or might become so, and the hybrid hasn't tested any other charge. The valence-band top is the perfect cell's highest level, moved by r²SCAN's step from its k-point to the true top, and the gap of 2.3 eV is HSE06's by our DFT code.", "As the Fermi level rises through the gap, the defect's charge goes from 0 to −1, then −2, then −3. (0/−1) lies 0.85 eV above the valence-band top and 1.46 eV below the conduction-band bottom. (−1/−2) lies 1.35 eV above the valence-band top and 0.96 eV below the conduction-band bottom. (−2/−3) lies 1.36 eV above the valence-band top and 0.96 eV below the conduction-band bottom. No positive state was found to be stable in the gap.", "Counting from the valence-band top, the study from r²SCAN's energies, in the same gap, has (0/−1) at 0.97 eV; (−1/−2) at 0.99 eV; (−2/−3) at 1.38 eV.", "At a charge of −3, it has 6 O at 2.09 to 2.14 Å, where Mo had 6 O at 1.92 Å. At a charge of −2, with one unpaired electron and 75% of the atoms' spin on one O, it has 6 O at 2.06 to 2.17 Å, where Mo had 6 O at 1.92 Å. At a charge of −1, it has 6 O at 2.03 to 2.34 Å, where Mo had 6 O at 1.92 Å, and lies 0.4 Å off the site, and one O atom has moved 0.9 Å off its site, and two O have formed a bond of 1.50 Å. At a charge of 0, with one unpaired electron and 69% of the atoms' spin on one O, it has 6 O at 2.01 to 2.41 Å, where Mo had 6 O at 1.92 Å, and lies 0.6 Å off the site, and one O atom has moved 0.9 Å off its site, and two O have formed a bond of 1.44 Å.", "At a charge of −2, HSE06 leaves a force of 0.7 eV/Å, net of any in the perfect cell, on an atom, so that state might gain up to some tenths of an eV by relaxing.", "The charge −2 is stable by only 0.01 eV, which is within this method's error, so it may not be stable at all."], "on_the_method": {"known_error": "This sort of defect wasn't checked systematically, but donors' levels deeper than 0.1 eV were 0.3 eV from measured ones on average, and anion vacancies' 0.5 eV."}}, "run_times": {"this_property": ["Our DFT code, r²SCAN single point (18 atoms, 75 k-points): 8 s on 4 vCPUs (Intel Xeon 6975P-C).", "Our DFT code, HSE06 single point (18 atoms, 64 k-points): 39 s on 16 vCPUs (AMD EPYC).", "Our DFT code, r²SCAN single point with band energies (18 atoms, 108 k-points, bands at 4 k-points): 12 s on 4 vCPUs (AMD EPYC).", "Our DFT code, r²SCAN DFPT Γ-point phonons, permittivity and Born charges with their ground state (18 atoms, 100 k-points, further k-points of its own for the field's response): 76 s on 16 vCPUs (AMD EPYC).", "pydefect, finite-size charge corrections, 31 runs: 2 to 5 s each on 4 vCPUs, summing to 87 s.", "Its runs, timed or not, include those on the perfect crystal, and the semilocal search for the defect's structures."]}}